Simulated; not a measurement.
{"formula": "Cs4Ag6S5", "space_group": "P31m", "property": "band gap", "method": {"name": "HSE06, without phonons or spin–orbit coupling, but for the values that name the coupling", "program": "dft", "known_error": "In our tests on 80 compounds of Cu or Ag, HSE06 missed the measured gap by 0.35 eV on average, and was usually too narrow."}, "notes": ["HSE06's band edges were sought on its k-mesh, at points where the ground state's bands lie at or near their edges, and where its own levels pointed to a narrower gap. So a place that symmetry doesn't fix is usually taken from those bands, and is only rough.", "Coordinates of k are in the reciprocal axes of the conventional cell."], "structure": {"cell": {"a": 9.897, "c": 5.731}, "sites": [["Cs", "1a", 0, 0, 0], ["Cs", "3c", 0.3806, 0, 0.3827], ["Ag", "6d", 0.1701, 0.6998, 0.8509], ["S", "2b", "1/3", "2/3", 0.1183], ["S", "3c", 0.7302, 0, 0.5968]], "relaxed_in": "r²SCAN+rVV10", "starting_structure": "a calculated one from the Open Quantum Materials Database"}, "values": {"band_gap_eV": 3.15, "gap_type": "indirect", "valence_top_at": "A", "conduction_bottom_at": "near k = (0.32, 0.32, 0.09)", "least_direct_gap_eV": 3.43, "least_direct_gap_at": "near k = (0.31, 0.31, 0.08)", "band_gap_with_spin_orbit_eV": 3.13}, "ground_state": {"method": "r²SCAN+rVV10", "program": "dft", "energy_above_hull_meV_per_atom": 22, "band_gap_eV": 2.47, "magnetic_order": "none"}, "notes_on_the_results": {"notes": ["The gap with spin–orbit coupling is HSE06's, less the 0.02 eV that the coupling takes from the gap in r²SCAN on this structure."]}, "run_times": {"this_property": ["HSE06 single point with band energies (15 atoms, 24 k-points, bands at 3 k-points): 89 s on 16 vCPUs (Intel Xeon).", "r²SCAN single point, 2 runs (15 atoms): 10 s (24 k-points) and 24 s (112 k-points) on 4 vCPUs (Intel Xeon).", "r²SCAN single point with band energies, 2 runs (15 atoms, 24 k-points): 29 s (bands at 45 k-points) and 34 s (bands at 41 k-points) on 16 vCPUs (Intel Xeon).", "r²SCAN single point with band energies, 2 runs (15 atoms, 24 k-points): 45 s (bands at 21 k-points) and 48 s (bands at 27 k-points) on 4 vCPUs (Intel Xeon).", "r²SCAN+SOC single point with band energies (15 atoms, 24 k-points, with a search for the band edges over many further k-points): 1.7 min on 16 vCPUs (Intel Xeon).", "Together these used 76 vCPU-minutes.", "Of these, the runs added for a study of the band edges with spin–orbit coupling (methods run: r²SCAN, r²SCAN+SOC) used 53 vCPU-minutes.", "A calculation may also rest on runs that weren't added for it."]}}